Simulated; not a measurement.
{"formula": "Sr3Fe2O6", "space_group": "I4/mmm", "property": "electric field gradients and quadrupole couplings", "method": {"name": "r²SCAN+U (U = 2.5 eV on Fe)", "program": "dft", "known_error": "In our tests on 74 crystals, none a known magnet or with a U, 83 quadrupole couplings lay typically 10% from the measured ones, but small ones can be far off, and in four salts with nearly degenerate d orbitals Fe's Mössbauer splittings were mostly 1.6 to 3 times too large."}, "notes": ["The gradients are for atoms at rest. Vzz is the tensor's principal value of largest size. A coupling is the size of eQVzz/h, for the isotope's tabulated quadrupole moment Q (Stone, IAEA, INDC(NDS)-0833, 2021). A site's number counts its element's sites in the structure's order.", "The gradients are those of the magnetic state, whose order, uneven filling of the orbitals or slight distortion can give a site a gradient or an asymmetry that the structure's symmetry forbids. Where it makes a site's atoms differ, the largest is given. An NQR line leaves out the hyperfine field of that order, which would split it.", "The remaining notes are on the crystal's structure and ground state.", "In our tests on oxides, the gap in r²SCAN with a U missed measured ones by 0.5 eV on average, and was about as often too wide as too narrow.", "r²SCAN+U can choose the wrong magnetic order, or give one to a crystal that really has none."], "caution": "Some of these results are doubtful; see the notes after them.", "structure": {"cell": {"a": 3.899, "c": 20.02}, "sites": [["Sr", "2a", 0, 0, 0], ["Sr", "4e", 0, 0, 0.1805], ["Fe", "4e", 0, 0, 0.3977], ["O", "4e", 0, 0, 0.3033], ["O", "8g", 0, 0.5, 0.0843]], "relaxed_in": "r²SCAN+U (U = 2.5 eV on Fe)", "starting_structure": "a calculated one from the Materials Project"}, "values": {"sites": {"Sr1": {"Vzz_1e21_V_per_m2": -6.48, "asymmetry": 0.0, "isotope": "87Sr", "quadrupole_coupling_size_MHz": 47.8, "highest_NQR_line_MHz": 7.96}, "Sr2": {"Vzz_1e21_V_per_m2": -5.5, "asymmetry": 0.0, "isotope": "87Sr", "quadrupole_coupling_size_MHz": 40.6, "highest_NQR_line_MHz": 6.77}, "Fe": {"Vzz_1e21_V_per_m2": 3.77, "asymmetry": 0.0}, "O1": {"Vzz_1e21_V_per_m2": 1.74, "asymmetry": 0.01, "Vzz_axis": "along c (towards a neighbouring Fe)", "isotope": "17O", "quadrupole_coupling_size_MHz": 1.07, "highest_NQR_line_MHz": 0.322}, "O2": {"Vzz_1e21_V_per_m2": 5.85, "asymmetry": 0.96, "Vzz_axis": "at right angles to c (towards a neighbouring Fe)", "isotope": "17O", "quadrupole_coupling_size_MHz": 3.62, "highest_NQR_line_MHz": 0.964}}}, "ground_state": {"method": "r²SCAN+U", "program": "dft", "energy_above_hull_meV_per_atom": 0, "magnetic_order": "antiferromagnetic"}, "notes_on_the_results": {"notes": ["By Löwdin's projections, O1's p orbital along the axis of Vzz holds 1.65 electrons, and the two across it 1.70 each on average; O2's p orbital along the axis of Vzz holds 1.63 electrons, and the two across it 1.73 each on average. These counts move charge from anions to cations, so they compare only between sites with like neighbours, and to about 0.03 electron. So small an imbalance says little about the gradient.", "Where the asymmetry is near 1, Vzz's sign and axis say little.", "The remaining notes are on the crystal's structure and ground state.", "Learned potentials relaxed some other structures of this formula and put them higher, and DFT didn't calculate them, so one may still be lower."]}, "run_times": {"this_property": ["r²SCAN+U single point with electric field gradients (22 atoms, 128 k-points, spin-polarised): 19 s on 16 vCPUs (AMD EPYC).", "r²SCAN+U single point (22 atoms, 128 k-points, spin-polarised): 34 s on 16 vCPUs (AMD EPYC).", "Together these used 14 vCPU-minutes."]}}